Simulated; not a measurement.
{"formula": "AsSeI", "space_group": "P2_1/m", "property": "relaxed structure and ground state", "method": {"name": "AM05", "program": "VASP 6.6.1", "in_general": "The crystal is relaxed with density functional theory in VASP, a plane-wave PAW code, using AM05, a GGA functional, with spin. DFT starts from a learned potential's guess (PET-MAD or PET-OMat) where that lies near the starting structure, and from the starting structure too where the guess goes far. A few collinear magnetic orders are tried wherever a moment survives, and the relaxation keeps the starting symmetry unless such an order lowers it. All this is at 0 K, for perfectly ordered crystals, without zero-point energy, spin–orbit coupling, a Hubbard U or long-range dispersion forces. VASP gives the energies, forces and stresses, and our own optimiser moves the atoms and the cell, with the stress corrected for the finite cutoff.", "caveats": ["Spin–orbit coupling, which is left out, may narrow this gap. In our tests on 207 iodides, pooled over methods from PBE and r²SCAN to hybrids and G₀W₀, it took 0.2 eV off the gap in the median, and up to 0.5."]}, "caution": "Some of these results are doubtful; see the notes after them.", "structure": {"cell": {"a": 6.796, "b": 3.902, "c": 12.343, "beta": 93.74}, "sites": [["As", "2e", 0.2202, 0.25, 0.4982], ["Se", "2e", 0.9054, 0.25, 0.3831], ["I", "2e", 0.6132, 0.25, 0.6527]], "relaxed_in": "AM05", "starting_structure": "a measured one from the Crystallography Open Database", "before_relaxation": {"space_group": "P2_1/c", "cell": {"a": 8.839, "b": 4.189, "c": 12.729, "beta": 129.99}, "sites": [["As", "4e", 0.2187, 0.1378, 0.3608], ["Se", "4e", 0.0844, 0.5389, 0.1814], ["I", "4e", 0.3577, 0.0106, 0.0819]]}}, "values": {"volume_Å3_per_atom": 54.44, "density_g_per_cm3": 2.85, "formation_energy_eV_per_atom": -0.195, "band_gap_eV": 1.34, "least_direct_gap_eV": 1.58, "magnetic_order": "none"}, "measured": ["The calculation began from the structure of COD 1530126 (Doklady Akademii Nauk SSSR 251, 1396, 1980)."], "notes_on_the_results": {"notes": ["Relaxed AsSeI: space group P2_1/m, 6 atoms in the primitive cell, 54.44 Å³ per atom, 2.85 g/cm³", "The crystal began in space group P2_1/c with 12 atoms in the primitive cell, and ended within 0.03 Å of this higher symmetry.", "Neighbours: As has 3 Se (1 at 2.49 and 2 at 2.62 Å) and 3 I (2 at 2.97 and 1 at 3.18 Å) [AsSe₃I₃ octahedron, uneven bonds, angles 82 to 96°]. Se has 3 As (1 at 2.49 and 2 at 2.62 Å). I has 3 As (2 at 2.97 and 1 at 3.18 Å).", "The strongest bonds, judged by their lengths, form layers.", "DFT ends in this structure from a learned potential's guess, which lay near the starting structure.", "Formation energy: −0.195 eV per atom, from grey As (space group R-3m), trigonal Se (space group P3_121) and solid I₂ (space group Cmce).", "Magnetism: no moments survive from a start with parallel spins.", "Band gap (AM05): 1.34 eV, indirect, from a point near k = (0.3, 0.11, 0.38) to the zone-boundary point k = (0, 0, 0.5). The least direct gap is 1.58 eV, at a point near k = (0.27, 0, −0.21). Spin–orbit coupling, which is left out, may narrow this gap. In our tests on 207 iodides, pooled over methods from PBE and r²SCAN to hybrids and G₀W₀, it took 0.2 eV off the gap in the median, and up to 0.5. Here k is in the reciprocal axes of the conventional cell."], "on_the_method": {"caveats": ["Its layers, chains or molecules are all but unbound in this functional, so its volume probably depends on where the relaxation stopped."]}}, "run_times": {"this_calculation": ["VASP, AM05 single point, 2 runs (spin-polarised, light settings): 51 s (12 atoms, 12 k-points) and 4.2 min (6 atoms, 18 k-points) on 16 vCPUs.", "The learned potential PET-OMat, finite-difference Hessian to precondition DFT's relaxation, 6 runs: from 7 s to 13 s (both of those: 12 atoms) on 4 vCPUs, summing to 60 s.", "VASP, AM05 relaxation, unconverged (12 atoms, 12 k-points, 26 steps): 12 min on 16 vCPUs (Intel Xeon).", "VASP, AM05 relaxation, 5 runs: from 10 min (6 atoms, 18 k-points, 5 steps) to 36 min (12 atoms, 15 k-points, 6 steps) on 16 vCPUs, summing to 98 min.", "VASP, AM05 single point with band energies (6 atoms, 30 k-points, bands at 190 k-points): 3.2 min on 16 vCPUs (Intel Xeon).", "Together these used 31 vCPU-hours."]}}